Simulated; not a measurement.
{"formula": "Y6BiSb5", "space_group": "C2/m", "property": "orbital make-up of the electronic states", "method": {"name": "r²SCAN+rVV10, with Löwdin's projections of the states", "program": "our DFT code", "known_error": "In our tests on 61 crystals, our DFT code and VASP agreed within 0.05 eV on a centre and 1 point on a share nine times in ten, but another choice of orbitals often changes a share by 10 to 60% of itself, and typically moves a centre by 0.1 eV, or by 0.3 for an early metal's d and 0.7 for a metal's p."}, "notes": ["Our DFT code projects the states on free atoms' orbitals, made orthogonal by Löwdin's method, and our own script averages over energy, so counts and shares are approximate.", "A shell's centre is the mean energy of the middle 80% of its filled states, over all its element's atoms, and its marks are the means around their 10% and 90% points. Its count includes its share of the bonds, so a formally empty shell has one too.", "Energies are from the Fermi level, and states are counted down to −17 eV. A shell may have gaps between its marks, so its centre is a mean and needn't be a level. Weight in a distant band can pull a mark far out, and the centre too.", "Densities of states are of both spins, and are converged to about 5%, except beside narrow peaks and in dips. Those at the Fermi level are averaged over about 0.1 eV, so beside a steep edge they take in its tail.", "The rest of the states lies in shells that aren't named, such as most elements' outer s, or in no orbital, as between the atoms. Most metals' empty p shells aren't projected on, so their neighbours' counts and shares take in part of that weight.", "The d shell of Y is wide enough to take in part of the neighbours' states, so its weight in the filled states and at the Fermi level can be too high.", "These states are calculated without spin–orbit coupling, which would split Bi 6p and Sb 5p."], "structure": {"cell": {"a": 7.595, "b": 13.151, "c": 7.598, "beta": 109.44}, "sites": [["Y", "4i", 0.2528, 0, 0.7488], ["Y", "8j", 0.2477, 0.3317, 0.7481], ["Bi", "2a", 0, 0, 0], ["Sb", "2d", 0, 0.5, 0.5], ["Sb", "4g", 0, 0.3332, 0], ["Sb", "4h", 0, 0.1656, 0.5]], "relaxed_in": "r²SCAN+rVV10", "starting_structure": "a calculated one from the Alexandria database"}, "values": {"filled_shells": {"Y 4d": {"electrons_per_atom": 2.0, "centre_eV": null, "lower_mark_eV": null, "upper_mark_eV": -1.1}, "Bi 6s": {"electrons_per_atom": 1.6, "centre_eV": -10.81, "lower_mark_eV": -10.9, "upper_mark_eV": -9.9}, "Bi 6p": {"electrons_per_atom": 3.9, "centre_eV": -2.13, "lower_mark_eV": -3.6, "upper_mark_eV": -1.0}, "Sb 5s": {"electrons_per_atom": 1.5, "centre_eV": -9.16, "lower_mark_eV": -9.6, "upper_mark_eV": -8.4}, "Sb 5p": {"electrons_per_atom": 3.9, "centre_eV": -2.3, "lower_mark_eV": -3.6, "upper_mark_eV": -1.2}}, "states_at_the_fermi_level_per_eV_per_atom": 0.12, "mean_states_per_eV_per_atom_in_ranges_from_the_fermi_level": {"−1.5 to 0 eV": 0.38, "−0.3 to 0 eV": 0.1, "0 to 0.3 eV": 0.12, "0 to 1.5 eV": 0.28}, "shares_at_the_fermi_level_percent": {"Y 4d": 60, "Sb 5p": 30, "Bi 6p": 7, "the rest": 3}, "states_at_the_fermi_level_per_eV_per_atom_of_its_element": {"Y 4d": 0.14, "Bi 6s": 0.0, "Bi 6p": 0.1, "Sb 5s": 0.0, "Sb 5p": 0.084}}, "ground_state": {"method": "r²SCAN+rVV10", "program": "our DFT code", "energy_above_hull_meV_per_atom": 0, "magnetic_order": "none"}, "notes_on_the_results": {"notes": ["Part of Y 4d lies far down, among the s bands, which pull its lower mark down to −7.6 eV, and can pull its centre too, which comes out at −2.52 eV, so neither is given as a value.", "Within 1.5 eV of the Fermi level the density of states, per eV and atom and averaged over about 0.1 eV, is highest (1.02) at the lower end of that range. Within 1.5 eV of the Fermi level it is lowest (0.097) at −0.25 eV."]}, "run_times": {"this_property": ["Our DFT code, r²SCAN+rVV10 single point with density of states (12 atoms, 180 k-points, 1,089-point k-mesh for the density of states): 67 s on 16 vCPUs (AMD EPYC)."]}}